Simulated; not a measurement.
{"formula": "Ta4Fe3", "space_group": "P6/mmm", "property": "magnetic moments under pressure", "method": {"name": "r²SCAN, from cells of slightly less and more volume with the shape and atoms relaxed, at 0 K", "program": "dft", "known_error": "In our tests of r²SCAN on three strongly magnetic metals, the net moment's fall with pressure was within 12% of the measured one in two of them, but three times too small in YFe₂, and in 29 crystals whose d ln m/d ln V was 1 or more, another meta-GGA found no magnetic order in half, and typically differed by a factor of two in the rest."}, "notes": ["The values leave out spin–orbit coupling.", "The remaining notes are on the crystal's structure and ground state.", "r²SCAN puts the magnetic metals Cr, Fe and Co too low in energy beside many of their compounds, so one that has been made can seem unstable, most of all where that element is among its competing phases.", "r²SCAN can give a metal moments that are too large, or that the real one lacks, and can choose the wrong order."], "structure": {"cell": {"a": 4.879, "c": 5.085}, "sites": [["Ta", "2c", "1/3", "2/3", 0], ["Ta", "2e", 0, 0, 0.2481], ["Fe", "3g", 0.5, 0, 0.5]], "relaxed_in": "r²SCAN", "starting_structure": "a calculated one, made by putting other elements into a structure from the Materials Project or the Crystallography Open Database and relaxing it with the learned potential PET-OMat"}, "values": {"log_moment_slope_with_log_volume": 2.28, "hydrostatic_bulk_modulus_GPa": 198}, "ground_state": {"method": "r²SCAN", "program": "dft", "energy_above_hull_meV_per_atom": 17, "magnetic_order": "ferromagnetic"}, "notes_on_the_results": {"notes": ["With 2% less and more volume (steps of 0.02 in ln V), and the shape and atoms relaxed, in the same magnetic order, the pressure changes by +4.16 and −3.75 GPa, which is a bulk modulus of 198 GPa. Each 1% of volume changes a by 0.33% and c by 0.34%.", "The integral of the spin density's size, which is 1.12 μB per atom, changes by −4.47% when squeezed and by +4.64% when stretched, so d ln m/d ln V is 2.28. The net moment changes by −0.114 and +0.141 μB per formula unit."]}, "run_times": {"this_property": ["r²SCAN relaxation in a fixed cell, 5 runs (7 atoms, 10×10×10 k-mesh, spin-polarised): from 9 s (1 step) to 19 s (3 steps) on 16 vCPUs (Intel Xeon), summing to 72 s."]}}